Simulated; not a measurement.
{"subject": "Diffusion of Ti along the Σ17 (410)[001] symmetric tilt boundary of Cu (fcc)", "series": ["Solutes and the host's own atoms diffusing along the Σ17 (410)[001] symmetric tilt boundary of Cu (fcc), in which the moving element changes", "Diffusion of Ti along grain boundaries of Cu (fcc), in which the boundary changes", "Diffusion of Ti along the Σ17 (410)[001] symmetric tilt boundary of metals, in which the host changes"], "method": "Plane-wave PAW r²SCAN, at a cutoff of 450 eV, with no spin–orbit coupling, zero-point energy, tunnelling or entropy. The periodic cell has 162 sites and one defect, 9.1 Å from its images. Its size is fixed, as are the atoms at its second boundary, 12.0 Å away. The perfect crystal's cell has 108 sites, and meshes that are about as dense. A learned potential proposed the defect's forms and the hops between them, some of several atoms at once, within about 4.5 Å of the boundary. An optimiser of ours then relaxed on r²SCAN's forces the forms that might be lowest, and the forms and saddles of the lowest routes, aiming at 0.03 eV/Å, on 4 k-points and with a Gaussian smearing of 0.25 eV. It passed by those of the host's hops that the potential, corrected by the case's DFT results, put about 0.3 eV or more under their route's top. Hops in which atoms pass from site to site in a ring round the cell were left out. Each relaxed hop was traced from end to end, in steps that move no atom by more than about 1 Å, so a short one may have no points but its ends and its top. No frequencies were calculated. Each energy is a single point on 32 k-points, with a search for lower electronic states, extrapolated from a smearing of 0.15 eV. There the program solves a few k-points and interpolates to the rest, and the search's trials take a coarser mesh. The other methods are such single points on r²SCAN's deciding structures, on 32 k-points, scaled to their own volume of Cu: PBEsol (360 eV, lengths × 0.9964) and RPBE (360 eV, lengths × 1.0269). Lengths, charges and moments are r²SCAN's. A route is a chain of hops that carries Ti on without end, at least partly along the named direction, and its migration barrier is its highest point over that defect's lowest form. A guest and its vacancy or extra atom travel together, within about half the cell's width, so routes on which they part are left out. Each activation energy counts from the lowest state in its own cell, so where the boundary binds the mover it can have a higher one than the crystal and still carry more. An activation energy adds the cost of forming that defect from the lowest state of Ti in the same cell, with the host's atoms taken from or given to the perfect crystal.", "known_errors": "In random cases without a gap, a second search, twice as hard and on another potential, changed the easiest direction's value by 0.03 eV on average (2% of the mean value), and by over 0.1 eV in 4 of 32, and the other direction's by 0.02 eV on average (1% of the mean value), and by over 0.1 eV in 3 of 32. In tests, mostly of metals' grain boundaries, a new search in a cell of about twice the area changed the easiest direction's value by 0.15 eV on average (8% of the mean value), and by over 0.1 eV in 7 of 12, and the other direction's by 0.13 eV on average (6% of the mean value), and by over 0.1 eV in 3 of 11. One ordered boundary or interface at 0 K isn't a real one, which is more disordered and has many routes.", "lab_check": "This sort missed its lab check, of activation energies in metals. Differences between guests in one metal were off by 0.41 eV, or 148% of their measured size. Differences between metals' self-diffusion were off by 0.50 eV, or 54% of their measured size. Most guests' measurements are of the triple product, which includes segregation, and were compared with the route's top over the guest in the perfect crystal. The median of three of our higher-energy boundaries stood for a polycrystal. Each was taken in its easiest direction, though a real polycrystal needs the harder ones too.", "clean_boundary": {"method": "r²SCAN", "crystal": "fcc", "sigma": 17, "disorientation_deg": 28.07, "energy_J_m2": 0.984, "excess_volume_A": 0.25, "work_of_separation_J_m2": 2.79, "roomiest_hole_radius_A": 2.03, "roomiest_hole_radius_in_the_bulk_A": 1.79, "repeat_in_coincidence_cells": 1, "found_by": "A search of 1,750 trials on interatomic potentials, ranked by the learned PET-MAD, varied the grains' slide, the boundary's number of atoms and its repeat, at the crystal's composition. r²SCAN relaxed the lowest candidates, and this is the lowest of those that ended soundly, or the simplest that ties with it."}, "doubts": ["Some of these results are doubtful; see the notes after them."], "in_the_perfect_crystal": [{"defect": "Ti on a site", "searched": {"PET-MAD": {"starts": 5, "forms": 1}, "r²SCAN": {"forms": 1}}, "forms": [{"form": "A", "Ti": {"neighbours_A": {"Cu": [2.57, 2.57, 2.57, 2.57, 2.57, 2.57, 2.57, 2.57, 2.57, 2.57, 2.57, 2.58]}, "next_atom_beyond_those_A": 3.57, "Voronoi_volume_A3": 12.0, "from_the_nearest_Cu_site_A": 0.0, "Bader_charge_e": 1.39, "moment_muB": 0.0}, "over_the_lowest_form_eV": {"r²SCAN": 0.0}}], "lowest_form_over_the_lowest_state_of_Ti_here_eV": {"r²SCAN": 0.0, "PBEsol": 0.0, "RPBE": 0.0}}, {"defect": "Ti in place of Cu, with one Cu vacancy", "searched": {"PET-MAD": {"starts": 20, "forms": 7, "paths": 17}, "r²SCAN": {"forms": 7, "paths": 2, "further_tops_looked_at": 5}}, "forms": [{"form": "A", "Ti": {"neighbours_A": {"Cu": [2.57, 2.57, 2.57, 2.57, 2.57, 2.57, 2.57, 2.57, 2.58, 2.58, 2.58, 2.58]}, "next_atom_beyond_those_A": 3.56, "Voronoi_volume_A3": 12.1, "from_the_nearest_Cu_site_A": 0.0, "Bader_charge_e": 1.39, "moment_muB": 0.0}, "emptiest_Cu_site_before_it_was_emptied": {"neighbours_A": {"Cu": [2.53, 2.53, 2.53, 2.53, 2.53, 2.53, 2.53, 2.53, 2.53, 2.53, 2.53, 2.53]}, "next_atom_beyond_those_A": 3.58, "Voronoi_volume_A3": 11.4}, "nearest_atom_to_that_site_now_A": 2.48, "Ti_to_that_A": 6.69, "over_the_lowest_form_eV": {"r²SCAN": 0.0}}, {"form": "B", "Ti": {"neighbours_A": {"Cu": [2.52, 2.53, 2.53, 2.53, 2.56, 2.56, 2.63, 2.63, 2.63, 2.63, 2.67]}, "next_atom_beyond_those_A": 3.39, "Voronoi_volume_A3": 13.3, "from_the_nearest_Cu_site_A": 0.17, "Bader_charge_e": 1.39, "moment_muB": 0.0}, "emptiest_Cu_site_before_it_was_emptied": {"neighbours_A": {"Cu": [2.53, 2.53, 2.53, 2.53, 2.53, 2.53, 2.53, 2.53, 2.53, 2.53, 2.53, 2.53]}, "next_atom_beyond_those_A": 3.58, "Voronoi_volume_A3": 11.4}, "nearest_atom_to_that_site_now_A": 2.36, "Ti_to_that_A": 2.36, "over_the_lowest_form_eV": {"r²SCAN": 0.01}}, {"form": "C", "Ti": {"neighbours_A": {"Cu": [2.57, 2.57, 2.57, 2.57, 2.57, 2.57, 2.57, 2.57, 2.57, 2.57, 2.58, 2.58]}, "next_atom_beyond_those_A": 3.56, "Voronoi_volume_A3": 12.0, "from_the_nearest_Cu_site_A": 0.0, "Bader_charge_e": 1.38, "moment_muB": 0.0}, "emptiest_Cu_site_before_it_was_emptied": {"neighbours_A": {"Cu": [2.53, 2.53, 2.53, 2.53, 2.53, 2.53, 2.53, 2.53, 2.53, 2.53, 2.53, 2.53]}, "next_atom_beyond_those_A": 3.58, "Voronoi_volume_A3": 11.4}, "nearest_atom_to_that_site_now_A": 2.49, "Ti_to_that_A": 5.65, "over_the_lowest_form_eV": {"r²SCAN": 0.05}}, {"form": "D", "Ti": {"neighbours_A": {"Cu": [2.56, 2.56, 2.57, 2.57, 2.57, 2.57, 2.57, 2.57, 2.57, 2.57, 2.57, 2.57]}, "next_atom_beyond_those_A": 3.56, "Voronoi_volume_A3": 12.0, "from_the_nearest_Cu_site_A": 0.01, "Bader_charge_e": 1.38, "moment_muB": 0.0}, "emptiest_Cu_site_before_it_was_emptied": {"neighbours_A": {"Cu": [2.53, 2.53, 2.53, 2.53, 2.53, 2.53, 2.53, 2.53, 2.53, 2.53, 2.53, 2.53]}, "next_atom_beyond_those_A": 3.58, "Voronoi_volume_A3": 11.4}, "nearest_atom_to_that_site_now_A": 2.49, "Ti_to_that_A": 3.58, "over_the_lowest_form_eV": {"r²SCAN": 0.07}}], "lowest_form_over_the_lowest_state_of_Ti_here_eV": {"r²SCAN": 1.14, "PBEsol": 1.23, "RPBE": 0.98}, "main_hops": [{"hop": 1, "between_forms": ["B", "B"], "atoms_that_move_A": [["Ti", 2.19]], "Ti_at_the_top": {"neighbours_A": {"Cu": [2.41, 2.41, 2.41, 2.41, 2.75, 2.75, 2.75, 2.76]}, "next_atom_beyond_those_A": 3.28, "Voronoi_volume_A3": 14.9, "Bader_charge_e": 1.4, "moment_muB": 0.33}, "top_over_its_two_ends_eV": {"r²SCAN": [0.57, 0.57]}, "top_over_the_lowest_form_eV": {"r²SCAN": 0.57}}, {"hop": 2, "between_forms": ["D", "B"], "atoms_that_move_A": [["Cu", 2.42]], "Cu_at_the_top": {"neighbours_A": {"Cu": [2.33, 2.33, 2.35, 2.35, 2.67, 2.74, 2.76], "Ti": [2.69]}, "next_atom_beyond_those_A": 3.25, "Voronoi_volume_A3": 14.4, "Bader_charge_e": -0.02, "moment_muB": 0.0}, "top_over_its_two_ends_eV": {"r²SCAN": [0.67, 0.73]}, "top_over_the_lowest_form_eV": {"r²SCAN": 0.74}}], "lowest_route_in_any_direction": {"hops_in_a_repeat": 5, "repeat_A": 2.53, "highest_hop": 2, "migration_barrier_eV": {"r²SCAN": 0.74, "PBEsol": 0.74, "RPBE": 0.63}}}, {"defect": "Ti as an interstitial, or on a site beside an interstitial Cu atom", "not_calculated": "The learned potential put this defect's forms, and any routes that it found, over 1 eV above another's."}], "at_the_boundary": [{"defect": "Ti on a site", "searched": {"PET-MAD": {"starts": 28, "forms": 12}, "r²SCAN": {"forms": 1}}, "forms": [{"form": "A", "Ti": {"height_A": 0.01, "neighbours_A": {"Cu": [2.65, 2.66, 2.69, 2.69, 2.69, 2.7, 2.86, 2.86, 2.9, 2.9, 2.91, 2.91, 2.92, 2.93]}, "next_atom_beyond_those_A": 3.57, "Voronoi_volume_A3": 15.0, "from_the_nearest_Cu_site_A": 0.03, "Bader_charge_e": 1.43, "moment_muB": 0.66}, "over_the_lowest_form_eV": {"r²SCAN": 0.0}}], "lowest_form_over_the_lowest_state_of_Ti_here_eV": {"r²SCAN": 0.0, "PBEsol": 0.0, "RPBE": 0.0}}, {"defect": "Ti in place of Cu, with one Cu vacancy", "searched": {"PET-MAD": {"starts": 256, "forms": 215, "paths": 305}, "r²SCAN": {"forms": 28, "paths": 21, "further_tops_looked_at": 7}}, "forms": [{"form": "A", "Ti": {"height_A": 0.01, "neighbours_A": {"Cu": [2.66, 2.66, 2.69, 2.69, 2.7, 2.7, 2.8, 2.81, 2.87, 2.87, 2.88, 2.88, 2.89, 2.92]}, "next_atom_beyond_those_A": 3.58, "Voronoi_volume_A3": 14.9, "from_the_nearest_Cu_site_A": 0.07, "Bader_charge_e": 1.45, "moment_muB": 0.47}, "emptiest_Cu_site_before_it_was_emptied": {"height_A": 0.0, "neighbours_A": {"Cu": [2.37, 2.37, 2.38, 2.38, 2.38, 2.38, 2.43, 2.43, 2.54, 2.54]}, "next_atom_beyond_those_A": 3.29, "Voronoi_volume_A3": 10.8}, "nearest_atom_to_that_site_now_A": 2.17, "Ti_to_that_A": 3.72, "over_the_lowest_form_eV": {"r²SCAN": 0.0}}, {"form": "B", "Ti": {"height_A": 0.01, "neighbours_A": {"Cu": [2.65, 2.66, 2.68, 2.68, 2.69, 2.69, 2.85, 2.86, 2.88, 2.89, 2.9, 2.9, 2.9, 2.92]}, "next_atom_beyond_those_A": 3.55, "Voronoi_volume_A3": 14.9, "from_the_nearest_Cu_site_A": 0.04, "Bader_charge_e": 1.44, "moment_muB": 0.67}, "emptiest_Cu_site_before_it_was_emptied": {"height_A": 0.0, "neighbours_A": {"Cu": [2.37, 2.37, 2.38, 2.38, 2.38, 2.38, 2.43, 2.43, 2.54, 2.54]}, "next_atom_beyond_those_A": 3.29, "Voronoi_volume_A3": 10.8}, "nearest_atom_to_that_site_now_A": 2.19, "Ti_to_that_A": 4.09, "over_the_lowest_form_eV": {"r²SCAN": 0.06}}, {"form": "C", "Ti": {"height_A": 1.8, "neighbours_A": {"Cu": [2.5, 2.51, 2.52, 2.56, 2.58, 2.64, 2.69, 2.73, 2.74, 2.8, 2.85, 2.87, 3.09, 3.14]}, "next_atom_beyond_those_A": 3.69, "Voronoi_volume_A3": 13.2, "from_the_nearest_Cu_site_A": 0.38, "Bader_charge_e": 1.4, "moment_muB": 0.0}, "emptiest_Cu_site_before_it_was_emptied": {"height_A": 1.15, "neighbours_A": {"Cu": [2.31, 2.37, 2.43, 2.43, 2.43, 2.48, 2.55, 2.55, 2.65, 2.65]}, "next_atom_beyond_those_A": 3.39, "Voronoi_volume_A3": 11.9}, "nearest_atom_to_that_site_now_A": 1.36, "Ti_to_that_A": 3.84, "host_atoms_well_off_their_sites": 1, "over_the_lowest_form_eV": {"r²SCAN": 0.83}}, {"form": "D", "Ti": {"height_A": 3.54, "neighbours_A": {"Cu": [2.52, 2.53, 2.53, 2.55, 2.58, 2.58, 2.6, 2.6, 2.61, 2.62, 2.64, 2.73]}, "next_atom_beyond_those_A": 3.39, "Voronoi_volume_A3": 12.3, "from_the_nearest_Cu_site_A": 0.14, "Bader_charge_e": 1.38, "moment_muB": 0.0}, "emptiest_Cu_site_before_it_was_emptied": {"height_A": 1.15, "neighbours_A": {"Cu": [2.31, 2.37, 2.43, 2.43, 2.43, 2.48, 2.55, 2.55, 2.65, 2.65]}, "next_atom_beyond_those_A": 3.39, "Voronoi_volume_A3": 11.9}, "nearest_atom_to_that_site_now_A": 1.97, "Ti_to_that_A": 4.76, "over_the_lowest_form_eV": {"r²SCAN": 0.92}}, {"form": "E", "Ti": {"height_A": 2.04, "neighbours_A": {"Cu": [2.49, 2.52, 2.54, 2.55, 2.55, 2.59, 2.78, 2.84, 2.86, 2.87, 2.99, 3.04]}, "next_atom_beyond_those_A": 3.28, "Voronoi_volume_A3": 14.4, "from_the_nearest_Cu_site_A": 0.44, "Bader_charge_e": 1.4, "moment_muB": 0.0}, "emptiest_Cu_site_before_it_was_emptied": {"height_A": 1.85, "neighbours_A": {"Cu": [2.37, 2.43, 2.43, 2.49, 2.56, 2.56, 2.59, 2.59, 2.59, 2.59, 2.62, 2.85]}, "next_atom_beyond_those_A": 3.44, "Voronoi_volume_A3": 11.7}, "nearest_atom_to_that_site_now_A": 1.99, "Ti_to_that_A": 2.01, "over_the_lowest_form_eV": {"r²SCAN": 1.1}}, {"form": "F", "Ti": {"height_A": 2.26, "neighbours_A": {"Cu": [2.47, 2.47, 2.49, 2.57, 2.59, 2.59, 2.62, 2.64, 2.64, 2.89, 2.9, 3.16]}, "next_atom_beyond_those_A": 3.51, "Voronoi_volume_A3": 13.6, "from_the_nearest_Cu_site_A": 0.16, "Bader_charge_e": 1.38, "moment_muB": 0.0}, "emptiest_Cu_site_before_it_was_emptied": {"height_A": 3.61, "neighbours_A": {"Cu": [2.48, 2.5, 2.5, 2.51, 2.53, 2.53, 2.54, 2.54, 2.54, 2.55, 2.56, 2.56]}, "next_atom_beyond_those_A": 3.52, "Voronoi_volume_A3": 11.4}, "nearest_atom_to_that_site_now_A": 2.24, "Ti_to_that_A": 2.38, "over_the_lowest_form_eV": {"r²SCAN": 1.45}}], "main_hops": [{"hop": 1, "between_forms": ["one that isn't listed", "E"], "atoms_that_move_A": [["Cu", 1.77]], "Cu_at_the_top": {"height_A": 0.25, "neighbours_A": {"Cu": [2.34, 2.35, 2.41, 2.46, 2.47, 2.5, 2.51, 2.53, 2.7]}, "next_atom_beyond_those_A": 3.11, "Voronoi_volume_A3": 12.9, "Bader_charge_e": -0.05, "moment_muB": 0.0}, "top": "Its higher end, as no barrier was found between the two.", "top_over_the_lowest_form_eV": {"r²SCAN": 1.1}}, {"hop": 2, "between_forms": ["one that isn't listed", "C"], "atoms_that_move_A": [["Cu", 2.2], ["Cu", 1.1]], "Cu_at_the_top": {"height_A": 0.67, "neighbours_A": {"Cu": [2.28, 2.31, 2.32, 2.48, 2.56, 2.58, 2.59, 2.65]}, "next_atom_beyond_those_A": 3.0, "Voronoi_volume_A3": 13.0, "Bader_charge_e": 0.01, "moment_muB": 0.0}, "top_over_the_lowest_form_eV": {"r²SCAN": 1.11}}, {"hop": 3, "between_forms": ["C", "E"], "atoms_that_move_A": [["Ti", 1.65], ["Cu", 1.35]], "Ti_at_the_top": {"height_A": 1.93, "neighbours_A": {"Cu": [2.44, 2.49, 2.53, 2.62, 2.63, 2.64, 2.7, 2.81, 3.06, 3.06]}, "next_atom_beyond_those_A": 3.09, "Voronoi_volume_A3": 14.8, "Bader_charge_e": 1.39, "moment_muB": 0.25}, "top_over_its_two_ends_eV": {"r²SCAN": [0.3, 0.02]}, "top_over_the_lowest_form_eV": {"r²SCAN": 1.12}}, {"hop": 4, "between_forms": ["one that isn't listed", "one that isn't listed"], "atoms_that_move_A": [["Cu", 2.21], ["Cu", 2.21]], "Cu_at_the_top": {"height_A": 0.48, "neighbours_A": {"Cu": [2.34, 2.36, 2.38, 2.45, 2.52, 2.54, 2.62, 2.72, 2.72]}, "next_atom_beyond_those_A": 3.0, "Voronoi_volume_A3": 13.5, "Bader_charge_e": 0.04, "moment_muB": -0.0}, "top_over_the_lowest_form_eV": {"r²SCAN": 1.12}}, {"hop": 5, "between_forms": ["F", "one that isn't listed"], "atoms_that_move_A": [["Cu", 2.2]], "Cu_at_the_top": {"height_A": 2.52, "neighbours_A": {"Cu": [2.34, 2.34, 2.4, 2.41, 2.68, 2.69, 2.78, 2.84, 2.88], "Ti": [2.6]}, "next_atom_beyond_those_A": 3.23, "Voronoi_volume_A3": 13.5, "Bader_charge_e": -0.05, "moment_muB": 0.0}, "top_over_the_lowest_form_eV": {"r²SCAN": 1.76}}, {"hop": 6, "between_forms": ["one that isn't listed", "one that isn't listed"], "atoms_that_move_A": [["Cu", 2.22]], "Cu_at_the_top": {"height_A": 2.22, "neighbours_A": {"Cu": [2.31, 2.37, 2.38, 2.38, 2.47, 2.55, 2.75, 2.89]}, "next_atom_beyond_those_A": 2.95, "Voronoi_volume_A3": 13.7, "Bader_charge_e": 0.03, "moment_muB": -0.0}, "top_over_the_lowest_form_eV": {"r²SCAN": 1.78}}, {"hop": 7, "between_forms": ["F", "D"], "atoms_that_move_A": [["Ti", 2.24], ["Cu", 2.03]], "Ti_at_the_top": {"height_A": 2.92, "neighbours_A": {"Cu": [2.43, 2.43, 2.43, 2.43, 2.62, 2.63, 2.76, 2.78, 2.84]}, "next_atom_beyond_those_A": 3.16, "Voronoi_volume_A3": 14.1, "Bader_charge_e": 1.38, "moment_muB": 0.0}, "top_over_its_two_ends_eV": {"r²SCAN": [0.42, 0.95]}, "top_over_the_lowest_form_eV": {"r²SCAN": 1.87}}], "lowest_route_along_[001]": {"hops_in_a_repeat": 9, "repeat_A": {"[001]": 3.58, "[1-40]": 0.0}, "highest_hop": 4, "migration_barrier_eV": {"r²SCAN": 1.12, "PBEsol": 1.13, "RPBE": 0.97}}, "lowest_route_along_[1-40]": {"hops_in_a_repeat": 24, "repeat_A": {"[001]": 1.79, "[1-40]": 7.37}, "highest_hop": 7, "migration_barrier_eV": {"r²SCAN": 1.87, "PBEsol": 1.9, "RPBE": 1.61}}}, {"defect": "Ti as an interstitial, or on a site beside an interstitial Cu atom", "searched": {"PET-MAD": {"starts": 165, "forms": 78, "paths": 1424}, "r²SCAN": {"forms": 11, "paths": 6, "further_tops_looked_at": 17}}, "forms": [{"form": "A", "Ti": {"height_A": 0.01, "neighbours_A": {"Cu": [2.6, 2.65, 2.65, 2.66, 2.68, 2.7, 2.85, 2.85, 2.87, 2.88, 2.94, 2.97, 2.97, 2.98]}, "next_atom_beyond_those_A": 3.37, "Voronoi_volume_A3": 14.9, "from_the_nearest_Cu_site_A": 0.1, "Bader_charge_e": 1.43, "moment_muB": 0.62}, "Cu_atom_farthest_off_a_site": {"height_A": 0.06, "neighbours_A": {"Cu": [2.3, 2.33, 2.33, 2.34, 2.35, 2.35, 2.36, 2.48, 2.57, 2.67, 2.81]}, "next_atom_beyond_those_A": 3.58, "Voronoi_volume_A3": 10.4, "from_the_nearest_Cu_site_A": 1.84}, "Ti_to_that_A": 4.17, "host_atoms_well_off_their_sites": 1, "over_the_lowest_form_eV": {"r²SCAN": 0.0}}, {"form": "B", "Ti": {"height_A": 0.01, "neighbours_A": {"Cu": [2.33, 2.5, 2.5, 2.68, 2.68, 2.85, 2.86, 2.86, 2.87, 2.97, 2.98, 2.98, 2.98, 3.01]}, "next_atom_beyond_those_A": 3.02, "Voronoi_volume_A3": 14.1, "from_the_nearest_Cu_site_A": 0.34, "Bader_charge_e": 1.43, "moment_muB": -0.0}, "Cu_atom_farthest_off_a_site": {"height_A": 0.0, "neighbours_A": {"Cu": [2.3, 2.3, 2.36, 2.37, 2.37, 2.37, 2.42, 2.42, 2.76, 2.76], "Ti": [2.33]}, "next_atom_beyond_those_A": 3.48, "Voronoi_volume_A3": 10.2, "from_the_nearest_Cu_site_A": 1.99}, "Ti_to_that_A": 2.33, "host_atoms_well_off_their_sites": 1, "over_the_lowest_form_eV": {"r²SCAN": 0.24}}, {"form": "C", "Ti": {"height_A": 0.02, "neighbours_A": {"Cu": [2.54, 2.61, 2.62, 2.62, 2.63, 2.64, 2.65, 2.66, 2.69, 2.71, 2.71, 2.73]}, "next_atom_beyond_those_A": 3.33, "Voronoi_volume_A3": 13.3, "from_the_nearest_Cu_site_A": 0.12, "Bader_charge_e": 1.39, "moment_muB": -0.0}, "Cu_atom_farthest_off_a_site": {"height_A": 0.04, "neighbours_A": {"Cu": [2.27, 2.34, 2.35, 2.35, 2.36, 2.38, 2.39, 2.45, 2.56, 2.67, 2.78]}, "next_atom_beyond_those_A": 3.63, "Voronoi_volume_A3": 10.4, "from_the_nearest_Cu_site_A": 1.81}, "Ti_to_that_A": 4.02, "host_atoms_well_off_their_sites": 1, "over_the_lowest_form_eV": {"r²SCAN": 0.55}}, {"form": "D", "Ti": {"height_A": 1.79, "neighbours_A": {"Cu": [2.46, 2.49, 2.5, 2.53, 2.63, 2.63, 2.65, 2.66, 2.67, 2.67, 2.74, 2.77]}, "next_atom_beyond_those_A": 3.26, "Voronoi_volume_A3": 12.7, "from_the_nearest_Cu_site_A": 0.16, "Bader_charge_e": 1.38, "moment_muB": 0.0}, "Cu_atom_farthest_off_a_site": {"height_A": 0.12, "neighbours_A": {"Cu": [2.3, 2.32, 2.34, 2.35, 2.36, 2.37, 2.38, 2.53, 2.53, 2.59, 2.9]}, "next_atom_beyond_those_A": 3.65, "Voronoi_volume_A3": 10.5, "from_the_nearest_Cu_site_A": 1.8}, "Ti_to_that_A": 4.17, "host_atoms_well_off_their_sites": 1, "over_the_lowest_form_eV": {"r²SCAN": 0.66}}, {"form": "E", "Ti": {"height_A": 1.6, "neighbours_A": {"Cu": [2.47, 2.49, 2.49, 2.49, 2.52, 2.54, 2.56, 2.57, 2.57, 2.67, 2.68, 2.7]}, "next_atom_beyond_those_A": 3.3, "Voronoi_volume_A3": 11.8, "from_the_nearest_Cu_site_A": 0.08, "Bader_charge_e": 1.38, "moment_muB": 0.0}, "Cu_atom_farthest_off_a_site": {"height_A": 0.28, "neighbours_A": {"Cu": [2.29, 2.32, 2.34, 2.36, 2.38, 2.43, 2.48, 2.6, 2.7], "Ti": [2.47]}, "next_atom_beyond_those_A": 3.11, "Voronoi_volume_A3": 10.9, "from_the_nearest_Cu_site_A": 1.75}, "Ti_to_that_A": 2.47, "host_atoms_well_off_their_sites": 1, "over_the_lowest_form_eV": {"r²SCAN": 0.86}}], "main_hops": [{"hop": 1, "between_forms": ["B", "C"], "atoms_that_move_A": [["Cu", 2.49], ["Ti", 2.22], ["Cu", 2.01], ["Cu", 1.89]], "Ti_at_the_top": {"height_A": 0.0, "neighbours_A": {"Cu": [2.53, 2.53, 2.53, 2.55, 2.58, 2.58, 2.7, 2.77, 2.91, 2.91, 3.15, 3.16]}, "next_atom_beyond_those_A": 3.57, "Voronoi_volume_A3": 14.5, "Bader_charge_e": 1.4, "moment_muB": 0.43}, "top_over_its_two_ends_eV": {"r²SCAN": [0.92, 0.61]}, "top_over_the_lowest_form_eV": {"r²SCAN": 1.15}}, {"hop": 2, "between_forms": ["D", "E"], "atoms_that_move_A": [["Cu", 2.97], ["Ti", 2.7], ["Cu", 2.46], ["Cu", 1.9]], "Ti_at_the_top": {"height_A": 1.81, "neighbours_A": {"Cu": [2.33, 2.34, 2.44, 2.54, 2.55, 2.64, 2.69, 2.73, 2.86]}, "next_atom_beyond_those_A": 3.06, "Voronoi_volume_A3": 13.3, "Bader_charge_e": 1.39, "moment_muB": 0.0}, "top_over_its_two_ends_eV": {"r²SCAN": [1.44, 1.23]}, "top_over_the_lowest_form_eV": {"r²SCAN": 2.09}}], "lowest_route_along_[001]": {"hops_in_a_repeat": 3, "repeat_A": {"[001]": 3.58, "[1-40]": 0.0}, "highest_hop": 1, "migration_barrier_eV": {"r²SCAN": 1.15, "PBEsol": 1.15, "RPBE": 0.98}}, "lowest_route_along_[1-40]": {"hops_in_a_repeat": 11, "repeat_A": {"[001]": 1.79, "[1-40]": 7.37}, "highest_hop": 2, "migration_barrier_eV": {"r²SCAN": 2.09, "PBEsol": 2.13, "RPBE": 1.77}}}], "result": {"in the perfect crystal": {"carried_in_r²SCAN_by": "Ti in place of Cu, with one Cu vacancy", "activation_energy_eV": {"r²SCAN": 1.87, "PBEsol": 1.97, "RPBE": 1.62}}, "along [001]": {"carried_in_r²SCAN_by": "Ti as an interstitial, or on a site beside an interstitial Cu atom", "activation_energy_eV": {"r²SCAN": 1.49, "PBEsol": 1.49, "RPBE": 1.28}}, "along [1-40]": {"carried_in_r²SCAN_by": "Ti in place of Cu, with one Cu vacancy", "activation_energy_eV": {"r²SCAN": 2.27, "PBEsol": 2.31, "RPBE": 1.93}}, "segregation_energy_eV_negative_if_bound": {"r²SCAN": -0.83, "PBEsol": -0.81, "RPBE": -0.64}, "easiest_top_over_the_lowest_state_in_the_perfect_crystal_eV": {"r²SCAN": 0.65, "PBEsol": 0.68, "RPBE": 0.64}, "easiest_direction_less_the_perfect_crystal_eV": {"r²SCAN": -0.38, "PBEsol": -0.49, "RPBE": -0.34}, "agreement": "The methods agree on the sign. In r²SCAN, PBEsol and RPBE the activation energy is lower along the boundary. They span 0.15 eV, or 31% of the largest.", "with_the_segregation_energy_counted": {"about": "That difference plus the segregation energy is the change in the activation energy of the flux of Ti, while it's dilute and in equilibrium with the perfect crystal. A strongly bound one soon fills its sites, and then gains less.", "easiest_direction_less_the_perfect_crystal_eV": {"r²SCAN": -1.22, "PBEsol": -1.29, "RPBE": -0.97}, "agreement": "The methods agree on the sign. In r²SCAN, PBEsol and RPBE that flux has a lower activation energy along the boundary. They span 0.32 eV, or 25% of the largest."}, "log10_rates": {"about": "The common logarithm of (kT/h) exp(−E/kT), per second, with that activation energy as E. The prefactor is assumed, and entropies and correlation are left out, so it may be off by a few powers of ten.", "at_100_C": {"easiest direction": {"r²SCAN": -7.2, "PBEsol": -7.2, "RPBE": -4.4, "spread": 2.8}, "perfect crystal": {"r²SCAN": -12.4, "PBEsol": -13.7, "RPBE": -9.0, "spread": 4.7}}, "at_400_C": {"easiest direction": {"r²SCAN": 2.0, "PBEsol": 2.0, "RPBE": 3.6, "spread": 1.6}, "perfect crystal": {"r²SCAN": -0.9, "PBEsol": -1.6, "RPBE": 1.0, "spread": 2.6}}}}, "structures": {"of": "Ti as an interstitial, or on a site beside an interstitial Cu atom, at the boundary, relaxed in r²SCAN", "cell_A": [[5.3635, -7.3714, 0.0], [5.3635, 7.3714, 0.0], [0.0, 0.0, 23.923]], "boundary_at_z_A": 11.96, "symbols": "Cu Cu Cu Cu Cu Cu Cu Cu Cu Cu Cu Cu Cu Cu Cu Cu Cu Cu Cu Cu Cu Cu Cu Cu Cu Cu Cu Cu Cu Cu Cu Cu Cu Cu Cu Cu Cu Cu Cu Cu Cu Cu Cu Cu Cu Cu Cu Cu Cu Cu Cu Cu Cu Cu Cu Cu Cu Cu Cu Cu Cu Cu Cu Cu Cu Cu Cu Cu Cu Cu Cu Cu Cu Cu Cu Cu Cu Cu Cu Cu Cu Cu Cu Cu Cu Cu Cu Cu Cu Cu Cu Cu Cu Cu Cu Cu Cu Cu Cu Cu Cu Cu Cu Cu Cu Cu Cu Cu Cu Cu Cu Cu Cu Cu Cu Cu Cu Cu Cu Cu Cu Cu Cu Cu Cu Cu Cu Cu Cu Cu Cu Cu Cu Cu Cu Cu Cu Cu Cu Cu Cu Cu Cu Cu Cu Cu Cu Cu Cu Cu Cu Cu Cu Cu Cu Cu Cu Cu Cu Cu Cu Cu Ti", "lowest_form_A": [[1.79, 3.15, 0.0], [0.0, 5.0, 0.0], [1.79, 6.81, 0.0], [0.0, 1.58, 1.15], [0.0, 7.17, 1.53], [1.79, 5.32, 1.85], [1.79, 5.32, 22.07], [0.0, 7.17, 22.39], [0.0, 1.58, 22.77], [5.36, 3.15, 0.0], [3.58, 5.0, 0.0], [5.36, 6.81, 0.0], [3.58, 1.58, 1.15], [3.58, 7.17, 1.53], [5.36, 5.32, 1.85], [5.36, 5.32, 22.07], [3.58, 7.17, 22.39], [3.58, 1.58, 22.77], [8.94, 3.15, 0.0], [7.15, 5.0, 0.0], [8.94, 6.81, 0.0], [7.15, 1.58, 1.15], [7.15, 7.17, 1.53], [8.94, 5.32, 1.85], [8.94, 5.32, 22.07], [7.15, 7.17, 22.39], [7.15, 1.58, 22.77], [0.0, 3.71, 2.18], [1.79, 2.01, 2.73], [0.0, 0.19, 3.2], [-0.0, 5.82, 3.6], [1.79, 4.13, 4.01], [-0.0, 2.41, 4.42], [1.79, 0.65, 4.88], [1.79, 6.28, 5.32], [-0.02, 4.54, 5.76], [1.79, 2.83, 6.13], [-0.0, 1.1, 6.58], [0.01, 6.71, 7.03], [1.78, 4.94, 7.44], [0.0, 3.25, 7.91], [1.8, 1.58, 8.25], [1.8, 7.19, 8.7], [0.1, 5.34, 9.2], [1.85, 3.64, 9.77], [0.02, 2.06, 10.09], [1.79, 0.33, 10.26], [1.92, 5.83, 10.79], [-1.64, 5.79, 10.74], [1.82, 2.26, 11.96], [0.04, 0.5, 11.95], [1.9, 5.82, 13.14], [1.78, 0.27, 13.64], [0.03, 2.03, 13.84], [1.84, 3.63, 14.16], [0.07, 5.32, 14.72], [1.8, 7.15, 15.22], [1.8, 1.55, 15.66], [0.0, 3.23, 16.01], [1.78, 4.93, 16.47], [0.0, 6.69, 16.89], [0.0, 1.08, 17.35], [1.79, 2.81, 17.78], [-0.02, 4.53, 18.17], [1.78, 6.26, 18.6], [1.79, 0.63, 19.04], [-0.0, 2.4, 19.51], [1.79, 4.12, 19.91], [-0.0, 5.81, 20.32], [0.0, 0.19, 20.73], [1.79, 2.0, 21.2], [0.0, 3.71, 21.74], [3.58, 3.71, 2.19], [5.36, 2.01, 2.72], [3.57, 0.19, 3.2], [3.58, 5.82, 3.6], [5.37, 4.12, 4.01], [3.58, 2.41, 4.42], [5.36, 0.65, 4.87], [5.38, 6.28, 5.34], [3.59, 4.55, 5.76], [5.38, 2.82, 6.15], [3.59, 1.09, 6.57], [3.57, 6.74, 7.0], [5.39, 4.97, 7.5], [3.6, 3.23, 7.89], [5.38, 1.55, 8.32], [5.34, 7.18, 8.71], [3.53, 5.38, 9.06], [5.34, 3.65, 9.74], [3.61, 2.0, 10.08], [5.41, 0.19, 10.42], [5.05, 5.75, 10.78], [3.47, 4.11, 12.0], [5.28, 2.28, 11.97], [3.55, 0.48, 11.96], [5.13, 5.73, 13.15], [5.39, 0.16, 13.5], [3.59, 1.98, 13.85], [5.34, 3.61, 14.19], [3.54, 5.35, 14.84], [5.35, 7.15, 15.22], [5.37, 1.51, 15.61], [3.59, 3.21, 16.03], [5.38, 4.94, 16.42], [3.58, 6.71, 16.92], [3.58, 1.07, 17.35], [5.37, 2.8, 17.77], [3.59, 4.53, 18.17], [5.38, 6.26, 18.58], [5.36, 0.64, 19.05], [3.58, 2.4, 19.5], [5.37, 4.11, 19.91], [3.58, 5.82, 20.32], [3.58, 0.18, 20.72], [5.36, 2.01, 21.2], [3.58, 3.71, 21.74], [7.15, 3.71, 2.18], [8.94, 2.01, 2.72], [7.15, 0.19, 3.19], [7.15, 5.82, 3.6], [8.93, 4.12, 4.01], [7.16, 2.41, 4.41], [8.94, 0.66, 4.86], [8.94, 6.27, 5.35], [7.16, 4.55, 5.77], [8.93, 2.84, 6.17], [7.15, 1.11, 6.58], [7.16, 6.71, 7.08], [8.94, 4.97, 7.56], [7.15, 3.27, 7.94], [8.93, 1.57, 8.3], [8.98, 7.18, 8.71], [7.11, 5.38, 9.31], [8.94, 3.64, 9.77], [7.13, 2.05, 10.1], [8.94, 0.28, 10.37], [7.09, 6.05, 11.9], [7.19, 3.77, 12.14], [9.03, 2.25, 11.97], [7.18, 0.57, 11.97], [9.05, 5.76, 13.16], [8.95, 0.24, 13.55], [7.14, 1.97, 13.88], [8.95, 3.61, 14.17], [7.12, 5.33, 14.62], [8.97, 7.14, 15.2], [8.94, 1.54, 15.63], [7.15, 3.24, 16.0], [8.94, 4.94, 16.38], [7.16, 6.69, 16.85], [7.15, 1.09, 17.35], [8.94, 2.82, 17.76], [7.16, 4.53, 18.16], [8.94, 6.25, 18.58], [8.94, 0.65, 19.05], [7.16, 2.4, 19.51], [8.94, 4.11, 19.92], [7.15, 5.81, 20.32], [7.15, 0.19, 20.73], [8.94, 2.0, 21.2], [7.15, 3.71, 21.74], [5.47, -3.16, 11.96]], "top_of_the_easiest_route_A": [[1.79, 3.15, 0.0], [0.0, 5.0, 0.0], [1.79, 6.81, 0.0], [0.0, 1.58, 1.15], [0.0, 7.17, 1.53], [1.79, 5.32, 1.85], [1.79, 5.32, 22.07], [0.0, 7.17, 22.39], [0.0, 1.58, 22.77], [5.36, 3.15, 0.0], [3.58, 5.0, 0.0], [5.36, 6.81, 0.0], [3.58, 1.58, 1.15], [3.58, 7.17, 1.53], [5.36, 5.32, 1.85], [5.36, 5.32, 22.07], [3.58, 7.17, 22.39], [3.58, 1.58, 22.77], [8.94, 3.15, 0.0], [7.15, 5.0, 0.0], [8.94, 6.81, 0.0], [7.15, 1.58, 1.15], [7.15, 7.17, 1.53], [8.94, 5.32, 1.85], [8.94, 5.32, 22.07], [7.15, 7.17, 22.39], [7.15, 1.58, 22.77], [-0.0, 3.71, 2.18], [1.79, 2.01, 2.72], [0.0, 0.18, 3.19], [0.0, 5.82, 3.6], [1.79, 4.12, 4.0], [0.0, 2.4, 4.4], [1.78, 0.64, 4.87], [1.81, 6.27, 5.3], [-0.0, 4.54, 5.74], [1.78, 2.81, 6.12], [-0.02, 1.06, 6.57], [0.02, 6.74, 6.94], [1.82, 4.95, 7.44], [-0.0, 3.21, 7.88], [1.74, 1.54, 8.25], [1.77, 7.19, 8.71], [0.02, 5.38, 8.93], [1.68, 3.68, 9.78], [0.01, 1.94, 10.11], [1.82, 0.21, 10.29], [1.35, 5.91, 10.77], [0.02, 4.05, 11.96], [1.81, 2.34, 11.96], [0.08, 0.37, 11.96], [1.35, 5.9, 13.15], [1.82, 0.21, 13.63], [0.01, 1.93, 13.81], [1.69, 3.68, 14.14], [0.01, 5.38, 14.98], [1.78, 7.17, 15.21], [1.74, 1.53, 15.67], [-0.0, 3.2, 16.04], [1.82, 4.94, 16.48], [0.02, 6.74, 16.98], [-0.01, 1.05, 17.35], [1.78, 2.81, 17.8], [0.0, 4.54, 18.18], [1.81, 6.26, 18.61], [1.78, 0.63, 19.05], [0.0, 2.39, 19.52], [1.79, 4.12, 19.92], [0.0, 5.82, 20.32], [0.0, 0.18, 20.73], [1.79, 2.0, 21.2], [0.0, 3.71, 21.74], [3.57, 3.71, 2.17], [5.36, 2.01, 2.71], [3.57, 0.19, 3.19], [3.58, 5.81, 3.59], [5.37, 4.11, 3.99], [3.58, 2.4, 4.4], [5.37, 0.67, 4.84], [5.37, 6.25, 5.33], [3.6, 4.53, 5.73], [5.38, 2.83, 6.14], [3.56, 1.1, 6.55], [3.58, 6.68, 7.06], [5.38, 4.95, 7.53], [3.55, 3.25, 7.86], [5.38, 1.54, 8.22], [5.35, 7.12, 8.75], [3.47, 5.3, 9.28], [5.4, 3.55, 9.59], [3.46, 2.01, 9.92], [5.34, 0.54, 10.4], [5.36, 5.62, 10.74], [3.3, 5.39, 11.96], [6.96, 3.56, 11.98], [3.53, 0.6, 11.96], [5.36, 5.61, 13.18], [5.34, 0.53, 13.52], [3.47, 2.01, 13.99], [5.41, 3.54, 14.33], [3.48, 5.3, 14.64], [5.35, 7.11, 15.17], [5.39, 1.54, 15.7], [3.56, 3.25, 16.06], [5.38, 4.95, 16.39], [3.58, 6.68, 16.86], [3.56, 1.09, 17.37], [5.38, 2.82, 17.79], [3.6, 4.53, 18.19], [5.37, 6.25, 18.59], [5.37, 0.66, 19.08], [3.58, 2.4, 19.52], [5.37, 4.11, 19.93], [3.58, 5.81, 20.33], [3.57, 0.19, 20.74], [5.36, 2.01, 21.21], [3.57, 3.71, 21.75], [7.16, 3.71, 2.17], [8.94, 2.01, 2.72], [7.16, 0.19, 3.18], [7.15, 5.81, 3.59], [8.94, 4.12, 4.0], [7.16, 2.4, 4.4], [8.95, 0.63, 4.86], [8.93, 6.27, 5.31], [7.15, 4.54, 5.74], [8.96, 2.8, 6.14], [7.19, 1.09, 6.56], [7.15, 6.69, 7.06], [8.92, 4.95, 7.44], [7.22, 3.24, 7.88], [8.98, 1.51, 8.32], [8.98, 7.16, 8.67], [7.28, 5.32, 9.29], [9.07, 3.67, 9.79], [7.27, 2.04, 10.03], [8.91, 0.12, 10.44], [9.39, 5.87, 10.76], [7.37, 5.86, 11.96], [9.05, 2.22, 11.96], [7.12, 0.66, 11.96], [9.39, 5.86, 13.16], [8.92, 0.11, 13.48], [7.27, 2.02, 13.91], [9.07, 3.66, 14.14], [7.28, 5.32, 14.63], [8.98, 7.16, 15.25], [8.98, 1.5, 15.6], [7.22, 3.24, 16.04], [8.92, 4.94, 16.48], [7.15, 6.69, 16.86], [7.19, 1.08, 17.36], [8.96, 2.8, 17.79], [7.15, 4.53, 18.18], [8.93, 6.27, 18.61], [8.95, 0.63, 19.06], [7.16, 2.4, 19.52], [8.94, 4.12, 19.92], [7.15, 5.81, 20.33], [7.16, 0.19, 20.74], [8.94, 2.01, 21.21], [7.16, 3.71, 21.75], [4.47, 3.13, 11.96]]}, "notes_on_the_results": {"doubts": ["For Ti as an interstitial, or on a site beside an interstitial Cu atom, at the boundary: in this narrow cell it can travel through its periodic image, by a closed row of displaced atoms or by leaving a part of itself behind, which is no lone defect's route. Such forms, and the hops whose proposed paths do so, were set aside. ", "For Ti as an interstitial, or on a site beside an interstitial Cu atom, at the boundary: its highest hop along [001] moves 4 atoms at once, by 8.6 Å in all, in a cell only 9.1 Å wide, so its barrier may depend on that width.", "For Ti as an interstitial, or on a site beside an interstitial Cu atom, at the boundary: its highest hop along [1-40] moves 4 atoms at once, by 10.0 Å in all, in a cell only 9.1 Å wide, so its barrier may depend on that width."]}, "run_times": ["search for forms and paths on the learned potential PET-MAD, 31 runs (107 to 163 atoms): 2 to 4,977 s each on 8 vCPUs (AMD EPYC, AMD EPYC 9755, Intel Xeon).", "search for forms and paths on the learned potential PET-MAD, 4 runs (161 to 163 atoms): 40 to 5,468 s each on 16 vCPUs (AMD EPYC, AMD EPYC 9755, Intel Xeon).", "force constants on the learned potential PET-MAD, from which DFT's optimiser starts, 43 runs (161 to 163 atoms): 52 to 191 s each on 8 vCPUs (AMD EPYC, AMD EPYC 9755, Intel Xeon).", "r²SCAN relaxations of forms, paths and saddles in the DFT code, 56 runs (161 to 163 atoms): 14 to 301 s each on one H100.", "r²SCAN single point, with a search for lower electronic states, in the DFT code, 27 runs (107 to 163 atoms): 27 to 68 s each on one H100.", "PBEsol stresses of the perfect crystal, for its lattice, in the DFT code (1 atoms): 4 s on 16 vCPUs (AMD EPYC).", "PBEsol single point, with a search for lower electronic states, in the DFT code, 13 runs (107 to 163 atoms): 21 to 38 s each on one H100.", "RPBE stresses of the perfect crystal, for its lattice, in the DFT code (1 atoms): 5 s on 16 vCPUs (AMD EPYC).", "RPBE single point, with a search for lower electronic states, in the DFT code, 13 runs (107 to 163 atoms): 21 to 67 s each on one H100.", "r²SCAN single point, with a search for lower electronic states, in the DFT code (162 atoms): 60 s on one H200.", "PBEsol single point, with a search for lower electronic states, in the DFT code (162 atoms): 26 s on one H200.", "RPBE single point, with a search for lower electronic states, in the DFT code (162 atoms): 27 s on one H200.", "r²SCAN relaxations of forms, paths and saddles in the DFT code, 12 runs (107 to 108 atoms): 187 to 1,778 s each on 8 vCPUs (AMD EPYC, AMD EPYC 9755).", "r²SCAN single point, with a search for lower electronic states, in the DFT code, 2 runs (108 atoms): 371 to 647 s each on 16 vCPUs (AMD EPYC, Intel Xeon 6975P-C).", "PBEsol single point, with a search for lower electronic states, in the DFT code (108 atoms): 311 s on 8 vCPUs (AMD EPYC).", "RPBE single point, with a search for lower electronic states, in the DFT code (108 atoms): 339 s on 8 vCPUs (AMD EPYC)."]}